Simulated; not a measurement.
{"formula": "Zn6GaAl12", "space_group": "R-3", "property": "plasma frequency and Fermi velocity", "method": {"name": "r²SCAN", "program": "The DFT code and BoltzTraP2 26.3.1", "known_error": "In our tests on 28 metals, its plasma frequencies missed the measured ones by 13% in the median and were mostly too high, most of all in the magnets Fe and FeSn, at 1.7 and 2.6 times the measured."}, "notes": ["The sums over the Fermi surface are at 300 K, without spin–orbit coupling. The plasma frequency is Drude's, unscreened. All electrons are taken to have one mean free path λ, which isn't calculated. Correlations that make electrons heavier are left out."], "caution": "Some of these results are doubtful; see the notes after them.", "structure": {"cell": {"a": 12.291, "c": 6.811}, "sites": [["Zn", "18f", 0.0341, 0.2796, 0.3305], ["Ga", "3a", 0, 0, 0], ["Al", "18f", 0.0152, 0.1406, 0.6651], ["Al", "18f", 0.0672, 0.5618, 0.6684]], "relaxed_in": "r²SCAN", "starting_structure": "a calculated one from the Alexandria database"}, "values": {"plasma_frequency_eV": 9.23, "rms_fermi_velocity_1e5_m_per_s": 12.4, "resistivity_times_mean_free_path_1e-16_ohm_m2": 7.62, "lowest_plasma_frequency_eV": 9.19, "highest_plasma_frequency_eV": 9.32, "resistivity_times_mean_free_path_along_best_axis_1e-16_ohm_m2": 7.47, "resistivity_times_mean_free_path_along_worst_axis_1e-16_ohm_m2": 7.69}, "ground_state": {"method": "r²SCAN", "program": "dft", "energy_above_hull_meV_per_atom": 49, "magnetic_order": "none"}, "notes_on_the_results": {"notes": ["The plasma frequency is 9.19 eV in the ab plane and 9.32 along c, with a root mean square of 9.23. On their own k-mesh, these sums have 0.33 states per eV and atom at the Fermi level.", "The resistivity times λ is 7.69 × 10⁻¹⁶ Ω m² in the ab plane and 7.47 along c, with a harmonic mean of 7.62.", "These figures aren't quite converged: between the two densest k-meshes that were used, the lowest, the middle and the highest plasma frequency differ by 0.44, 0.44 and 0.54 eV, and their root mean square by 5%.", "A check of the slopes at some points suggests that the interpolation makes the plasma frequency about 4% too low."]}, "run_times": {"this_property": ["r²SCAN single point with band energies, 17 runs (19 atoms, 175 k-points): from 10 s (bands at 50 k-points) to 56 s (bands at 1,377 k-points) on 16 vCPUs, summing to 9.8 min.", "BoltzTraP2, band interpolation and Boltzmann transport, 5 runs (19 atoms, 14 bands): from 19 s (50 irreducible k-points) to 62 s (2,754 irreducible k-points) on 4 vCPUs (AMD EPYC), summing to 2.8 min.", "BoltzTraP2, band interpolation and Boltzmann transport (19 atoms, 14 bands, 8,143 irreducible k-points): 3.4 min on 32 vCPUs (AMD EPYC).", "Together these used 4.6 vCPU-hours."]}}